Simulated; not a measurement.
{"formula": "LiBa2TcH6", "space_group": "P-3m1", "property": "relaxed structure and formation energy", "method": {"name": "r²SCAN", "program": "dft", "known_error": "On compounds other than oxides and halides in our tests, it missed measured formation enthalpies by 0.06 eV per atom and volumes by 1.6% on average. Its competing phases and elements may have used any of our builds. Put on one zero, their energies agreed within 0.13 meV per atom in nine of ten, but about one magnetic run in fifty ended in another state."}, "notes": ["A learned potential took the relaxation's first steps, and DFT finished it. No distortion of lower symmetry was looked for, except any that an order of spins or orbitals brings, so the crystal may be unstable against one.", "The hull is built from a list of measured and predicted phases of these elements, in the same method. Most of those were relaxed by a learned potential and then loosely by DFT, which in a few left the potential's cell as it was.", "In our tests the cohesive energies of 22 transition metals missed by 0.4 eV per atom on average, and a compound carries its elements' errors in proportion.", "The density takes Tc's mass number as 98.", "The formation energy leaves out zero-point energy, which matters with so much hydrogen.", "The formation energy is relative to bcc Li, bcc Ba, hcp Tc and H₂ molecules.", "Our list of phases has no other structure of this formula, so none was compared.", "Technetium has no stable isotope, so this crystal is radioactive.", "The gap in r²SCAN is typically 20 to 30% too narrow, by our tests."], "values": {"formation_energy_eV_per_atom": -0.554, "energy_above_hull_meV_per_atom": 0, "cohesive_energy_eV_per_atom": 3.15, "band_gap_eV": 1.7, "gap_is_direct": false, "least_direct_gap_eV": 1.77, "density_g_per_cm3": 4.8, "volume_Å3_per_atom": 13.33, "magnetic_order": "none", "dimensions_of_bonding": 3, "is_polar": false, "nearest_neighbours_Å": {"Tc–H": 1.82, "Li–H": 2.01, "Ba–H": 2.81}, "neighbours": {"Li": "6 H at 2.01 Å [LiH₆ octahedron, angles 78 to 102°]", "Ba": "12 H (6 at 2.81, 3 at 2.89 and 3 at 3.16 Å) [BaH₁₂ anticuboctahedron]", "Tc": "6 H at 1.82 Å [TcH₆ octahedron]", "H": "1 Tc at 1.82 Å, 1 Li at 2.01 Å and 4 Ba (2 at 2.81, 1 at 2.89 and 1 at 3.16 Å)"}, "shortest_distances_of_other_pairs_Å": {"Li–Tc": 2.45, "Ba–Tc": 3.45, "Li–Ba": 3.46}, "lowest_mixture_of_other_formulas": [{"formula": "LiBaH3", "space_group": "Pm-3m", "share_of_atoms": 0.5, "formation_energy_eV_per_atom": -0.627, "structure_is_from": "the Materials Project"}, {"formula": "Ba2TcH6", "space_group": "Fm-3m", "share_of_atoms": 0.45, "formation_energy_eV_per_atom": -0.493, "structure_is_by_analogy": true}, {"formula": "Tc", "share_of_atoms": 0.05}]}, "structure": {"cell": {"a": 5.602, "c": 4.904}, "sites": [["Li", "1a", 0, 0, 0], ["Ba", "2d", "1/3", "2/3", 0.2525], ["Tc", "1b", 0, 0, 0.5], ["H", "6i", 0.1514, 0.8486, 0.719]], "relaxed_in": "r²SCAN", "before_relaxation": {"source": "a calculated one from the Alexandria database", "space_group": "P-3m1", "cell": {"a": 5.614, "c": 4.93}, "sites": [["Li", "1a", 0, 0, 0], ["Ba", "2d", "1/3", "2/3", 0.2524], ["Tc", "1b", 0, 0, 0.5], ["H", "6i", 0.1514, 0.8486, 0.7185]]}}, "notes_on_the_results": {"notes": ["Through its 6 H, Li shares faces with 6 Ba and 2 Tc, and corners with 6 Ba. Through its 12 H, Ba shares faces with 3 Li, 8 Ba and 3 Tc, and corners with 3 Li, 6 Ba and 3 Tc. Through its 6 H, Tc shares faces with 2 Li and 6 Ba, and corners with 6 Ba.", "The relaxed crystal is itself among the listed phases, one from Alexandria.", "No moments survive from a start with parallel spins.", "The band gap is indirect, from Γ to M. The least direct gap lies at M."]}, "run_times": {"relaxation_and_ground_state": ["The learned potential PET-MAD, first guess at the structure, which DFT may not use (10 atoms): 14 s on 4 vCPUs (AMD EPYC).", "r²SCAN single point, 2 runs (10 atoms): 6 s (384 k-points) and 12 s (80 k-points, spin-polarised) on 4 vCPUs (Intel Xeon).", "r²SCAN relaxation (10 atoms, 80 k-points, 6 steps): 7 s on 4 vCPUs (Intel Xeon).", "r²SCAN single point with band energies, 2 runs (10 atoms, 80 k-points): 9 s (bands at 74 k-points) and 10 s (bands at 20 k-points) on 4 vCPUs (Intel Xeon).", "Together these used 3.9 vCPU-minutes."]}}